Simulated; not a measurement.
{"formula": "C3H5ClN4O4", "space_group": "P2_1/c", "property": "Bader charges", "method": {"name": "r²SCAN+rVV10, with Bader's analysis of the density", "program": "our DFT code", "known_error": "In our tests on over 100 crystals, our DFT code's and VASP's mean charges of an element differed by 0.01 e in the median, and by about 0.3 e at most, in perchlorates, where our DFT code's match a calculation with all the electrons."}, "notes": ["Sites are numbered by element in the order of the structure's list, and are given only where an element's atoms differ by 0.05 e or more.", "A Bader charge is not an oxidation state: in a salt it's usually smaller, and in an alloy it also counts how the atoms share the space.", "Our own script averages the atoms' charges, and gives any maximum of the density on a bond between two like atoms of a non-metal or metalloid to those atoms.", "The remaining notes are on the crystal's structure and ground state.", "In a crystal of molecules, the gap in r²SCAN+rVV10 was typically 35 to 45% narrower than by G₀W₀ in our tests."], "structure": {"cell": {"a": 7.94, "b": 9.543, "c": 10.228, "beta": 114.62}, "sites": [["C", "4e", 0.0876, 0.2458, 0.4859], ["C", "4e", 0.1518, 0.6281, 0.4755], ["C", "4e", 0.2677, 0.1637, 0.555], ["H", "4e", 0.0694, 0.2366, 0.1818], ["H", "4e", 0.0965, 0.684, 0.6915], ["H", "4e", 0.1566, 0.5461, 0.5514], ["H", "4e", 0.1653, 0.5794, 0.3843], ["H", "4e", 0.2688, 0.6992, 0.5292], ["O", "4e", 0.1924, 0.5292, 0.8976], ["O", "4e", 0.393, 0.1182, 0.3848], ["O", "4e", 0.4126, 0.1209, 0.0482], ["O", "4e", 0.4159, 0.7204, 0.8051], ["N", "4e", 0.0234, 0.2018, 0.0777], ["N", "4e", 0.0233, 0.2402, 0.8488], ["N", "4e", 0.287, 0.0748, 0.4334], ["N", "4e", 0.4395, 0.2345, 0.1057], ["Cl", "4e", 0.2862, 0.055, 0.6947]], "relaxed_in": "r²SCAN+rVV10", "starting_structure": "a measured one from the Crystallography Open Database"}, "values": {"mean_charges_e": {"C": 0.74, "H": 0.22, "O": -0.44, "N": -0.37, "Cl": -0.09}, "charges_of_unlike_sites_e": {"C1": 1.38, "C2": 0.35, "C3": 0.51, "H1": 0.51, "H2": 0.41, "H3": 0.05, "H4": 0.06, "H5": 0.06, "N1": -1.31, "N2": -1.27, "N3": 0.55, "N4": 0.55}, "mean_basin_volumes_Å3": {"C": 6.7, "H": 4.9, "O": 15.7, "N": 10.5, "Cl": 26.8}}, "ground_state": {"method": "r²SCAN+rVV10", "program": "our DFT code", "energy_above_hull_meV_per_atom": 629, "magnetic_order": "none"}, "notes_on_the_results": {"notes": ["The remaining notes are on the crystal's structure and ground state.", "Its volume ends 6% smaller than in the measured structure from which it began. The calculation leaves out thermal and zero-point expansion."]}, "run_times": {"this_property": ["Our DFT code, r²SCAN+rVV10 single point with Bader charges (68 atoms, 60 k-points): 46 s on 16 vCPUs (Intel Xeon)."]}}